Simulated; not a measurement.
{"formula": "Cu2ZnSnS4", "space_group": "I-4", "property": "surface energy and band edges", "of": {"face": "(2 1 3)", "terminations": ["Zn, with S at 0.15 Å beneath it as cut", "S, with Cu at 0.28 Å and S at 0.48 Å beneath it as cut"]}, "method": {"name": "r²SCAN on a slab", "program": "dft"}, "notes": ["The cut breaks 6.3 Cu–S (2.30 Å), 2.5 Zn–S (2.34 Å) and 1.3 Sn–S (2.44 Å) bonds per nm², for the two new faces together.", "The slab's two sides differ, so its energy and stress are their means, and any pair of numbers is in the order of the terminations.", "The slab is bare and stoichiometric. A learned potential (PET-OMat) chose its cut.", "The values leave out spin–orbit coupling.", "The remaining notes are on the crystal's structure and ground state.", "r²SCAN puts Cu's and Ag's filled d levels too high, so such a compound's gap is typically 0.6 to 1.1 eV too narrow, and can close."], "caution": "Some of these results are doubtful; see the notes after them.", "structure": {"cell": {"a": 5.414, "c": 10.821}, "sites": [["Cu", "2a", 0, 0, 0], ["Cu", "2c", 0, 0.5, 0.25], ["Zn", "2b", 0, 0, 0.5], ["Sn", "2d", 0, 0.5, 0.75], ["S", "8g", 0.2423, 0.2642, 0.3791]], "relaxed_in": "r²SCAN", "starting_structure": "a measured one from the Crystallography Open Database", "slab": {"atoms": 72, "thickness_A": 18.1, "surface_cell": {"a": 6.63, "b": 12.11, "gamma": 79.5}}}, "values": {"mean_surface_energy_J_per_m2": null, "ionisation_energy_eV": null, "electron_affinity_eV": null}, "ground_state": {"method": "r²SCAN", "program": "dft", "energy_above_hull_meV_per_atom": 2, "magnetic_order": "none"}, "notes_on_the_results": {"notes": ["As cut, the slab seems to have an electric field inside, from a polar cut or from charge that passes between its sides, and it wasn't relaxed. Another termination of this face needn't have one. Such a field tilts a slab's levels, and makes its energy depend on its thickness. So its figures are unreliable, and none is given as a value."], "on_the_method": {"known_error": "None applies, since it gives no value."}}, "run_times": {"this_property": ["The learned potential PET-OMat, first guess at the structure, which DFT may not use (8 atoms): 7 s on 4 vCPUs (Intel Xeon).", "The learned potential PET-OMat, screening and relaxations of candidate slabs, 5 runs (at most 128 atoms): from 54 s (1 face) to 5.8 min (14 faces) on 16 vCPUs (AMD EPYC), summing to 13 min.", "r²SCAN single point, 26 runs: from 14 s (16 atoms, 105 k-points) to 52 min (144 atoms, 9 k-points, cell with vacuum) on 16 vCPUs, summing to 2.8 h.", "r²SCAN single point, 5 runs (8 atoms): from 12 s (225 k-points) to 29 s (255 k-points) on 4 vCPUs (AMD EPYC), summing to 97 s.", "r²SCAN single point, 2 runs (cell with vacuum): 12 min (80 atoms, 54 k-points) and 99 min (144 atoms, 25 k-points) on 32 vCPUs (AMD EPYC).", "r²SCAN relaxation in a fixed cell, 3 runs (cell with vacuum): from 1.8 min (24 atoms, 16 k-points, 4 steps) to 6.7 min (40 atoms, 36 k-points, 3 steps) on 16 vCPUs, summing to 11 min.", "HSE06 single point with band energies (8 atoms, 5×5×5 k-mesh, bands at 1 k-point): 51 s on 16 vCPUs (Intel Xeon).", "r²SCAN single point with band energies, 2 runs (8 atoms, bands at 1 k-point): 5 s (5×5×5 k-mesh) and 5 s (128 k-points) on 4 vCPUs (AMD EPYC).", "HSE06 single point (24 atoms, 16 k-points, cell with vacuum): 22 min on 16 vCPUs (Intel Xeon).", "Together these used 117 vCPU-hours.", "These runs were for 8 cuts of its faces together."]}}